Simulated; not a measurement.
{"formula": "SrMgAu2", "space_group": "R-3m", "property": "electric field gradients and quadrupole couplings", "method": {"name": "r²SCAN", "program": "dft", "known_error": "These runs use's own PAW data, which differ from the ground state's."}, "notes": ["The gradients are for atoms at rest. Vzz is the tensor's principal value of largest size. A coupling is the size of eQVzz/h, for the isotope's tabulated quadrupole moment Q (Stone, IAEA, INDC(NDS)-0833, 2021).", "Spin–orbit coupling is left out, which can move the gradients at and beside Au. In our tests it moved some heavy elements' by next to nothing, and Bi's in Bi₂Se₃ by over half."], "caution": "Some of these results are doubtful; see the notes after them.", "values": {"sites": {"Sr": {"Vzz_1e21_V_per_m2": -4.24, "asymmetry": 0.0, "isotope": "87Sr", "quadrupole_coupling_size_MHz": 31.3, "highest_NQR_line_MHz": 5.21}, "Mg": {"Vzz_1e21_V_per_m2": 2.48, "asymmetry": 0.0, "isotope": "25Mg", "quadrupole_coupling_size_MHz": 11.9, "highest_NQR_line_MHz": 3.57}, "Au": {"Vzz_1e21_V_per_m2": 18.3, "asymmetry": 0.0, "Vzz_axis": "along c", "isotope": "197Au", "quadrupole_coupling_size_MHz": 241, "highest_NQR_line_MHz": 121}}}, "structure": {"cell": {"a": 4.666, "c": 15.771}, "sites": [["Sr", "3a", 0, 0, 0], ["Mg", "3b", 0, 0, 0.5], ["Au", "6c", 0, 0, 0.2058]], "relaxed_in": "r²SCAN", "starting_structure": "a calculated one from the Alexandria database"}, "ground_state": {"method": "r²SCAN", "program": "dft", "energy_above_hull_meV_per_atom": 17, "magnetic_order": "none"}, "notes_on_the_results": {"notes": ["By Löwdin's projections in the DFT code, Au's d orbitals hold 9.77 electrons, and dxy + dx²−y² − (dxz + dyz)/2 − dz² is −0.01, with z along the axis of Vzz. These counts move charge from anions to cations, so they compare only between sites with like neighbours, and to about 0.03 electron. A positive imbalance makes Vzz more positive, but uneven p orbitals, which aren't counted, often outweigh it.", "The gradient at Au is less sure than the known error says. Those of linear gold(I) were 11 to 38% too small, and those of square-planar gold(III) up to 1.9 mm/s off, most of all where the measured one is near zero.", "At Sr and Mg, a coarser mesh of k-points may change the gradient by up to a quarter, or by 0.04 × 10²¹ V/m² where it is small.", "The remaining notes are on the crystal's structure and ground state.", "The crystal lies 17 meV per atom above another structure of this formula, one built by analogy with a form of SrAu₂Cd, in space group Pnma."]}, "run_times": {"this_property": ["r²SCAN single point with electric field gradients (4 atoms, 12,348 k-points): 80 s on 4 vCPUs (Intel Xeon).", "r²SCAN single point with electric field gradients on a coarser k-mesh as a check (4 atoms, 5,324 k-points): 40 s on 4 vCPUs (Intel Xeon).", "r²SCAN single point (4 atoms, 2,560 k-points): 23 s on 4 vCPUs (AMD EPYC).", "Together these used 9.5 vCPU-minutes."]}}